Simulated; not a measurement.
{"formula": "Ca3BiN", "space_group": "Pm-3m", "property": "barrier to an ion's migration", "of": {"ion": "Ca", "charge": 2, "mechanism": "vacancy", "path": "the easiest"}, "method": {"name": "r²SCAN in a supercell, on paths from nudged elastic bands in the learned potential PET-MAD", "program": "The DFT code, with UPET 0.3.1 and ASE 3.30 for the paths", "known_error": "For doubly charged ions in crystals without moments we have compared only four barriers with measurements, which plain r²SCAN missed by 0.1 to 0.3 eV, three of them too low."}, "notes": ["The barrier is the least energy, above the lowest form of one isolated vacancy, at which the hops that were found join into an endless path. The energy to make the vacancy, its binding to other defects, and zero-point motion are left out.", "The supercell has 80 atoms and repeats every 13.8 Å, with the crystal's lattice held. The vacancy is made by removing Ca²⁺, against a uniform background charge, so no polaron goes with it.", "The potential's own figures, the neighbours at the saddle and the size corrections come from structures that the learned potential PET-MAD relaxed and DFT didn't. The potential was trained on r²SCAN, and has no notion of charge.", "Each energy has its own size correction, for the strain between the defect and its periodic copies, which the potential finds in a cell of 320 atoms.", "The search follows a limited number of forms and hops, and can miss a lower path.", "Fixed settings of the search for hops, unless a run says otherwise: BFGS relaxes the defect's forms to 0.015 eV/Å or for 150 steps, whichever comes first. Each hop is first relaxed halfway along, in up to 5 of the roomiest ways past the atoms in between. Only hops that may bear on a barrier, and a few more, get a band, by one of those ways. Another way gets one only if its middle lies below that band's top, so a lower way can be missed. A band starts with 5 to 9 images between its ends, and has springs of 1 eV/Å² and the improved tangent. FIRE moves it to 0.3 eV/Å or for 25 steps, and then, with its top image climbing and looser limits for the others, to 0.04 eV/Å or for 80 steps. A band that passes a resting place is split there. A top image that hasn't settled is then moved on its own, by BFGS. A hop is given up if its ends relax to other places, if over 0.12 eV/Å is left on its top image, or if an atom jumps over 2.2 Å between images. In a larger cell BFGS relaxes each form and saddle to 0.01 eV/Å or for 110 steps, with a saddle kept from moving along its unstable mode, or along its band if none is found. It counts as lost there if its fastest atom's distance to one of its 4 nearest neighbours changes by over 0.3 Å. Any band still running 120 minutes into the search is stopped, and so is any relaxation at 180 minutes.", "Fixed settings of the denser bands in PET-MAD: up to 12 hops that still have no saddle, and may decide the easiest path or the barrier that was asked for, get such bands from two starts, and keep the lower. Those have 7 to 35 images between their ends, whatever number the run has set, and springs of 5 eV/Å². FIRE moves them whole for up to 250 steps, and only then do their top images climb, by BFGS. They are given up 220 minutes into the search, and in this potential the search's other two limits on time are 180 minutes longer than usual.", "Fixed settings of DFT's correction of a hop: it takes up to 10 quasi-Newton steps, which start from the potential's force constants and move no atom over 0.2 Å. They end once the next is predicted to change the energy by under 0.02 eV, or 0.06 after the last that is allowed, and that change is added. A saddle whose first forces reach 0.15 eV/Å (rms) is also tested by a step off it, if any step is left.", "The values leave out spin–orbit coupling.", "The remaining notes are on the crystal's structure and ground state.", "The ground state's two gaps alone don't show whether spin–orbit coupling has inverted the bands.", "Without spin–orbit coupling, the gap in r²SCAN of a compound of Pb, Bi or Po can be far wider than the real one, as it is in PbTe and Bi₂Te₃.", "With spin–orbit coupling a gap in r²SCAN is usually too narrow, unless the bands are inverted, so it needn't be nearer the real one than the gap without."], "caution": "Some of these results are doubtful; see the notes after them.", "structure": {"cell": {"a": 4.885}, "sites": [["Ca", "3c", 0, 0.5, 0.5], ["Bi", "1a", 0, 0, 0], ["N", "1b", 0.5, 0.5, 0.5]], "relaxed_in": "r²SCAN", "starting_structure": "a measured one from the Crystallography Open Database"}, "values": {"barrier_eV": 0.9, "path_crosses_the_crystal": "in all three directions", "hops_calculated_in_DFT": [{"between": "two Ca sites", "length_Å": 3.45, "direction": "along ⟨110⟩", "saddle_above_the_lowest_form_eV": 0.9}], "neighbours_of_the_moving_ion": {"at_the_limiting_saddle": "1 N at 2.16 Å and 2 Bi at 3.08 Å", "nearest_other_atom_there": "Ca at 3.22 Å", "nearest_N_there_had_they_not_moved": "1.94 Å", "nearest_N_when_it_is_on_its_lattice_site": "2 at 2.44 Å"}, "size_correction_in_the_barrier_eV": 0.0, "by_the_learned_potential_alone": {"barrier_eV": 0.93, "energies_along_the_limiting_hop_without_size_correction_eV": [0.0, 0.22, 0.68, 0.93, 0.68, 0.23, 0.0], "limiting_hop_bows_by_Å": 0.2}}, "ground_state": {"method": "r²SCAN", "program": "dft", "energy_above_hull_meV_per_atom": 0, "magnetic_order": "none"}, "notes_on_the_results": {"notes": ["For the vacancy and the saddle, DFT's energy is that of a structure which the potential relaxed and DFT didn't, since DFT's forces on it were already small.", "On the potential's vacancy and saddle, r²SCAN found forces of 0.03 eV/Å (rms), for which the change from relaxing, under 0.02 eV, was only estimated.", "Of 3 candidate hops, the potential has a finished band for 1. The search dropped 1 of the 3 beforehand, for lying over about 5 eV halfway or for sliding to another resting place. Those with no finished band include one of 4.89 Å along ⟨100⟩, whose roughly relaxed middle lies at 3.57 eV.", "In the supercell the potential has 0.93 eV for the saddle that limits its own easiest path, and on the same structures, with no atom moved, a second potential, PET-OMat, has 0.89 eV."]}, "run_times": {"this_property": ["The learned potential PET-MAD, relaxations and nudged elastic bands for a vacancy's hops, then single points of the smaller cell in PET-OMat (79 atoms, at least 1 path, minima and saddles relaxed again with 319 atoms): 2.6 min on 16 vCPUs (AMD EPYC).", "The learned potential PET-MAD, finite-difference Hessian to precondition DFT's steps, 2 runs (79 atoms): 1.7 to 1.8 min each on 4 vCPUs (AMD EPYC).", "r²SCAN single point (79 atoms, 4 k-points, charged cell): 78 s on 4 vCPUs (Intel Xeon).", "r²SCAN single point (79 atoms, 4 k-points, charged cell): 27 s on 16 vCPUs (Intel Xeon).", "Together these used 69 vCPU-minutes."]}}